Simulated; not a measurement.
{"formula": "BiGaGeO5", "space_group": "C2/c", "property": "band gap under pressure", "method": {"name": "r²SCAN, from cells of slightly less and more volume with the shape and atoms relaxed, at 0 K", "program": "dft", "known_error": "In our tests of r²SCAN on nine mostly stiff crystals without moments, the gap's dE/d ln V was on average 1.0 eV from the measured one and its dE/dP 7 meV per GPa, though a soft crystal's error per GPa can be many times that."}, "notes": ["The slopes leave out spin–orbit coupling, which can change them.", "The remaining notes are on the crystal's structure and ground state.", "With spin–orbit coupling a gap in r²SCAN is usually too narrow, so it needn't be nearer the real one than the gap without."], "caution": "Some of these results are doubtful; see the notes after them.", "structure": {"cell": {"a": 6.681, "b": 9.073, "c": 6.985, "beta": 112.54}, "sites": [["Bi", "4e", 0, 0.3136, 0.25], ["Ga", "4a", 0, 0, 0], ["Ge", "4e", 0, 0.6758, 0.25], ["O", "4e", 0, 0.076, 0.25], ["O", "8f", 0.1097, 0.2107, 0.6069], ["O", "8f", 0.192, 0.4332, 0.9364]], "relaxed_in": "r²SCAN", "starting_structure": "a calculated one from the Alexandria database"}, "values": {"gap_slope_with_pressure_meV_per_GPa": 19.3, "gap_slope_with_log_volume_eV": -2.47, "least_direct_gap_slope_with_log_volume_eV": -2.6, "hydrostatic_bulk_modulus_GPa": 128}, "ground_state": {"method": "r²SCAN", "program": "dft", "energy_above_hull_meV_per_atom": 39, "band_gap_eV": 3.08, "band_gap_with_spin_orbit_eV": 2.67, "magnetic_order": "none"}, "notes_on_the_results": {"notes": ["With 2% less and more volume (steps of 0.02 in ln V), and the shape and atoms relaxed, the pressure changes by +2.69 and −2.43 GPa, which is a bulk modulus of 128 GPa. Each 1% of volume changes a by 0.42%, b by 0.29% and c by 0.43%, and the angles too.", "The r²SCAN gap changes by +54 meV when squeezed and by −45 meV when stretched, so dE/d ln V is −2.47 eV and dE/dP is 19.3 meV per GPa.", "The least direct gap changes by +57 meV when squeezed and by −47 meV when stretched, so its dE/d ln V is −2.60 eV and its dE/dP is 20.3 meV per GPa.", "Its elastic constants didn't settle whether the structure is mechanically stable, and these results are for it with its symmetry kept.", "The remaining notes are on the crystal's structure and ground state.", "Without spin–orbit coupling, a wide gap in r²SCAN of an oxide of Bi is typically within about 10% of the measured edge of absorption."]}, "run_times": {"this_property": ["r²SCAN relaxation in a fixed cell, 7 runs (16 atoms, 192 k-points): from 11 s (4 steps) to 31 s (5 steps) on 16 vCPUs, summing to 2.0 min.", "r²SCAN single point with band energies (16 atoms, 48 k-points, bands at 54 k-points): 42 s on 4 vCPUs (Intel Xeon).", "r²SCAN single point with band energies, 2 runs (16 atoms, 48 k-points, bands at 61 k-points): 7 s each on 16 vCPUs (AMD EPYC).", "Together these used 39 vCPU-minutes."]}}